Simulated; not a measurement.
{"formula": "Mg2Zn3SeS4", "space_group": "I-4m2", "property": "point defect", "of": {"defect": "Se on S's site", "site": ["S", "4f", 0, 0.5, 0.0467]}, "method": {"name": "r²SCAN supercell at one k-point, searched from several starting structures in PBEsol, corrected for its size, and set against HSE06's band edges", "program": "VASP 6.6.1, with our DFT code for the band edges and the permittivity, and pydefect 0.10.1 for the correction", "known_error": "This sort of defect wasn't checked systematically, but donors' levels deeper than 0.1 eV were 0.4 eV from measured ones on average, and anion vacancies' 0.6 eV, and localised holes were up to 0.8 eV too deep; formation energies were 0.5 eV off for Schottky and Frenkel pairs, nearly all in halides, and a like calculation of neutral oxygen vacancies was 0.8 eV off."}, "notes": ["The remaining notes are on the crystal's structure and ground state.", "The gap in r²SCAN is typically 20 to 30% too narrow, by our tests."], "caution": "Some of these results are doubtful; see the notes after them.", "values": {"host_band_gap_eV": 3.53, "stable_charges": [1, 0], "transition_levels": [{"charges": "+1/0", "above_valence_band_eV": 0.01, "below_conduction_band_eV": 3.52}], "formation_energy_with_fermi_level_at_valence_band_top_eV": {"+2": 0.1, "+1": 0.01, "0": 0.01}, "formation_energy_with_fermi_level_in_mid_gap_eV": 0.01, "growth_for_these_energies": {"favours_the_defect": "most", "chemical_potentials_from_elements_at_0_K_eV": {"Se": 0.0, "S": -0.26}, "in_equilibrium_with": ["the phases into which the crystal would decompose, in its place", "solid ZnS from the Materials Project", "solid ZnSe from the Materials Project"]}, "unpaired_electrons": {"+1": 1, "0": 0}}, "structure": {"cell": {"a": 3.917, "c": 27.898}, "sites": [["Mg", "4e", 0, 0, 0.1925], ["Zn", "2a", 0, 0, 0], ["Zn", "4e", 0, 0, 0.4066], ["Se", "2c", 0, 0.5, 0.25], ["S", "4f", 0, 0.5, 0.0467], ["S", "4f", 0, 0.5, 0.6403]], "relaxed_in": "r²SCAN", "starting_structure": "a calculated one, made by putting other elements into a structure from the Materials Project or the Crystallography Open Database and relaxing it with the learned potential PET-OMat"}, "ground_state": {"method": "r²SCAN", "program": "our DFT code", "energy_above_hull_meV_per_atom": 41, "magnetic_order": "none"}, "notes_on_the_results": {"notes": ["Charges from +2 to −2 were calculated, in a supercell of 90 atoms whose images lie 11.7 Å apart. There, at one mean-value k-point, away from Γ, VASP relaxed 16 defect structures with PBEsol, and then, with r²SCAN, the best at each charge that the defect held. A relaxation stops, often at its first step in the second functional, once it is predicted to gain under 4 meV more in the first or 8 meV in the second, and that gain is counted. One that runs out of steps may have up to 50 meV left. The size correction (after Kumagai and Oba) uses a static permittivity of 7.5 to 7.9 by axis. Of two sites it is on the one that is lowest at a charge of 0, by 0.09 eV in PBEsol. Its other charges were started only there, and on another site its levels may differ.", "Aligned by the mean electrostatic potential, HSE06's valence-band top lies 0.45 eV below r²SCAN's, and its conduction-band bottom 0.12 eV above r²SCAN's, whose gap is 2.96 eV with the supercell's settings. Unless it is said below, a deep level stays put while those edges move, so its depth changes by that edge's shift.", "At the level (+1/0) the hole is localised on a single Se (one with 4 Zn neighbours), though it is at the point of spreading. Its energy is taken from the orbital that it empties, in the distorted cell with that orbital filled, since r²SCAN would spread it out, and moves with the valence-band top from r²SCAN to HSE06. In our tests holes that spread this far over their neighbours came out 0.2 to 0.3 eV too deep in a cell of the usual size.", "At a charge of 0, it has 4 Zn at 2.44 Å, where S had 4 Zn at 2.35 Å. At a charge of +1 the defect has the localised hole. 43% of its orbital is on one Se, with 7% on one S nearby. The Se's 4 bonds to Zn, of 2.44 Å, lengthen by between 0.00 and 0.32 Å. The Se moves 0.18 Å relative to those neighbours.", "At a charge of +2 it or the atoms near it can rearrange, but the best such structure that was found misses being stable by 0.09 eV where it comes nearest: it has 1 S at 2.29 Å and 3 Zn at 2.54 to 2.57 Å, where S had 4 Zn at 2.35 Å (of which 1 Zn is now 3.56 Å away), and lies 0.7 Å off the site, and one S atom has moved 0.8 Å towards the defect's site.", "These energies put the crystal 41 meV per atom above its competing phases of other formulas, so it is taken as level with them, which narrows the chemical potentials' range or fixes them.", "These further numbers aren't settled. The distortion that traps the hole costs 0.64 eV, so that its light would peak at 2.88 eV.", "At a charge of +1 the hole is no deeper than so loose a carrier can come out too deep, so it may not be localised at all. The level (+1/0) lies so near the valence-band top that the charge +1 may not be stable. An electron that might trap itself beside it wasn't sought. Only the nearest neighbours are listed, so longer bonds may be left out. HSE06 often makes so wide a gap too narrow, by a few tenths of an eV or, in the widest, by over 2 eV, so levels may lie further from one edge or both than is given, and one just inside the true gap may be missed. The edges' error also passes into the formation energies of charged states, and of those with a shallow or localised carrier."]}, "run_times": {"this_property": ["Our DFT code, r²SCAN single point (10 atoms, 49 k-points): 7 s on 4 vCPUs (AMD EPYC).", "Our DFT code, HSE06 single point with band energies (10 atoms, 49 k-points, bands at 2 k-points): 62 s on 16 vCPUs (AMD EPYC).", "Our DFT code, r²SCAN single point with band energies (10 atoms, 144 k-points, bands at 4 k-points): 10 s on 4 vCPUs (AMD EPYC).", "Our DFT code, r²SCAN DFPT Γ-point phonons, permittivity and Born charges with their ground state (10 atoms, 81 k-points, further k-points of its own for the field's response): 51 s on 4 vCPUs (AMD EPYC 9R45).", "pydefect, finite-size charge corrections, 16 runs: 2 to 5 s each on 4 vCPUs (AMD EPYC), summing to 40 s.", "Its runs, timed or not, include those on the perfect crystal, and any on an element, but not those behind its hull of competing phases."]}}